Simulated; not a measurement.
{"formula": "Ce3Ir2B2N3", "space_group": "I4/mmm", "property": "relaxed structure and formation energy", "method": {"name": "r²SCAN", "program": "dft", "known_error": "On compounds other than oxides and halides in our tests, it missed measured formation enthalpies by 0.06 eV per atom and volumes by 1.6% on average. Its competing phases and elements may have used any of our builds. Put on one zero, their energies agreed within 0.13 meV per atom in nine of ten, but about one magnetic run in fifty ended in another state."}, "notes": ["A learned potential took the relaxation's first steps, and DFT finished it. No distortion of lower symmetry was looked for, except any that an order of spins or orbitals brings, so the crystal may be unstable against one.", "The values with spin–orbit coupling rest on a further run, with no atom moved and the spins started along c. All the others leave it out.", "The hull is built from a list of measured and predicted phases of these elements, in the same method. Most of those were relaxed by a learned potential and then loosely by DFT, which in a few left the potential's cell as it was.", "In our tests the cohesive energies of 22 transition metals missed by 0.4 eV per atom on average, and a compound carries its elements' errors in proportion.", "The states at the Fermi level are averaged over about 0.1 eV.", "A label such as Ce1 counts that element's sites, in the structure's order.", "The formation energy is relative to fcc Ce, fcc Ir, α-rhombohedral B and N₂ molecules.", "Our list of phases has no other structure of this formula, so none was compared.", "r²SCAN leaves the 4f electron of trivalent Ce at the Fermi level, which can make an insulator a metal. A partly filled 4f shell has several states in r²SCAN, and a calculation can end in one that is up to 0.1 eV per atom above the lowest.", "r²SCAN can give a metal moments that are too large, or that the real one lacks, and can choose the wrong order.", "The moment on Ce is the spin alone, without the orbital moment, which opposes the spin and is usually larger."], "structure": {"cell": {"a": 3.789, "c": 20.003}, "sites": [["Ce", "2a", 0, 0, 0], ["Ce", "4e", 0, 0, 0.3752], ["Ir", "4d", 0, 0.5, 0.25], ["B", "4e", 0, 0, 0.1943], ["N", "2b", 0, 0, 0.5], ["N", "4e", 0, 0, 0.1192]], "relaxed_in": "r²SCAN", "before_relaxation": {"source": "a calculated one, made by putting other elements into a structure from the Materials Project or the Crystallography Open Database and relaxing it with the learned potential PET-OMat", "space_group": "I4/mmm", "cell": {"a": 3.783, "c": 19.97}, "sites": [["Ce", "2a", 0, 0, 0], ["Ce", "4e", 0, 0, 0.3762], ["Ir", "4d", 0, 0.5, 0.25], ["B", "4e", 0, 0, 0.1928], ["N", "2b", 0, 0, 0.5], ["N", "4e", 0, 0, 0.1179]]}}, "values": {"formation_energy_eV_per_atom": -1.339, "energy_above_hull_meV_per_atom": 11, "cohesive_energy_eV_per_atom": 6.63, "band_gap_eV": 0.0, "states_at_fermi_level_per_eV_per_atom": 0.54, "unenhanced_sommerfeld_coefficient_mJ_per_K2_per_mol_of_atoms": 1.27, "density_g_per_cm3": 10.04, "volume_Å3_per_atom": 14.36, "magnetic_order": "ferromagnetic", "kind_of_order_is_decided_in_this_method": true, "net_moment_μB_per_formula_unit": 2.5, "formation_energy_with_spin_orbit_eV_per_atom": -1.337, "band_gap_with_spin_orbit_eV": 0.0, "states_at_fermi_level_with_spin_orbit_per_eV_per_atom": 0.54, "dimensions_of_bonding": 3, "is_polar": false, "nearest_neighbours_Å": {"B–N": 1.5, "Ir–B": 2.2, "Ce–N": 2.39}, "neighbours": {"Ce1": "6 N (2 at 2.39 and 4 at 2.68 Å, the nearest two 180° apart) and 12 Ce (8 at 3.66 and 4 at 3.79 Å) [CeN₆ octahedron, uneven bonds]", "Ce2": "5 N (1 at 2.50 and 4 at 2.68 Å), 5 B (4 at 3.02 and 1 at 3.62 Å), 4 Ir at 3.14 Å and 8 Ce (4 at 3.66 and 4 at 3.79 Å)", "Ir": "4 B at 2.20 Å, 4 Ir at 2.68 Å and 4 Ce at 3.14 Å [IrB₄ tetrahedron, angles 105 to 119°]", "B": "1 N at 1.50 Å and 4 Ir at 2.20 Å", "N1": "6 Ce (2 at 2.50 and 4 at 2.68 Å)", "N2": "1 B at 1.50 Å and 5 Ce (1 at 2.39 and 4 at 2.68 Å)"}, "lowest_mixture_of_other_formulas": [{"formula": "CeIrBN", "space_group": "P4/nmm", "share_of_atoms": 0.8, "formation_energy_eV_per_atom": -1.262, "structure_is_from": "Alexandria"}, {"formula": "CeN", "space_group": "Fm-3m", "share_of_atoms": 0.2, "formation_energy_eV_per_atom": -1.7, "structure_is_from": "the Materials Project"}], "energy_above_that_mixture_meV_per_atom": 11}, "notes_on_the_results": {"notes": ["Through its 6 N, Ce1 shares edges with 12 Ce, and corners with 4 Ce (Ce–N–Ce 180°). Through its 5 N, Ce2 shares edges with 8 Ce, and corners with 5 Ce (Ce–N–Ce 175 to 180°). That count leaves out Ir and B."]}, "run_times": {"relaxation_and_ground_state": ["The learned potential PET-MAD, first guess at the structure, which DFT may not use (10 atoms): 13 s on 4 vCPUs (AMD EPYC).", "r²SCAN single point, 8 runs (10 atoms): from 11 s (324 k-points, light settings) to 38 s (512 k-points, spin-polarised, light settings) on 4 vCPUs (Intel Xeon), summing to 3.0 min.", "r²SCAN single point, 12 runs (spin-polarised): from 13 s (10 atoms, 675 k-points) to 3.6 min (40 atoms, 288 k-points) on 16 vCPUs (Intel Xeon), summing to 9.8 min.", "r²SCAN relaxation (10 atoms, 256 k-points, spin-polarised, 6 steps): 15 s on 16 vCPUs (Intel Xeon).", "r²SCAN single point with band energies (10 atoms, 1,152 k-points, bands at 157 k-points, spin-polarised): 31 s on 16 vCPUs (Intel Xeon).", "r²SCAN single point with density of states (10 atoms, 144 k-points, 1,152-point k-mesh for the density of states, spin-polarised): 17 s on 16 vCPUs (Intel Xeon).", "r²SCAN+SOC single point with density of states (10 atoms, 144 k-points, 1,152-point k-mesh for the density of states): 32 s on 16 vCPUs (Intel Xeon).", "Together these used 3.3 vCPU-hours."]}}